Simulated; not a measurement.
{"formula": "La2Cu2O2TeS", "space_group": "P4mm", "property": "point defect", "of": {"defect": "F on Te's site"}, "method": {"name": "r²SCAN supercell at one k-point, searched from several starting structures in PBEsol, corrected for its size, and set against HSE06's band edges", "program": "VASP 6.6.1, with our DFT code for the band edges and the permittivity, and pydefect 0.10.1 for the correction"}, "notes": ["Charges from +1 to −1 were calculated, in a supercell of 64 atoms whose images lie 11.5 Å apart. There, at one mean-value k-point, away from Γ, VASP relaxed twelve defect structures with PBEsol, and then, with r²SCAN, the best at each charge that the defect held. A relaxation stops, often at its first step in the second functional, once it is predicted to gain under 4 meV more in the first or 8 meV in the second, and that gain is counted. One that runs out of steps may have up to 50 meV left. The size correction (after Kumagai and Oba) uses a static permittivity of 17 to 23 by axis.", "F₂ and O₂ are taken as no richer than at 1000 K and 1 bar, and all else is at 0 K.", "Only the nearest neighbours are listed, so longer bonds may be left out.", "The remaining notes are on the crystal's structure and ground state.", "r²SCAN puts Cu's and Ag's filled d levels too high, so such a compound's gap is typically 0.6 to 1.1 eV too narrow, and can close.", "With spin–orbit coupling a gap in r²SCAN is usually too narrow, so it needn't be nearer the real one than the gap without."], "caution": "Some of these results are doubtful; see the notes after them.", "structure": {"cell": {"a": 4.075, "c": 9.011}, "sites": [["La", "1a", 0, 0, 0], ["La", "1b", 0.5, 0.5, 0.2725], ["Cu", "2c", 0.5, 0, 0.6798], ["O", "2c", 0.5, 0, 0.1371], ["Te", "1a", 0, 0, 0.488], ["S", "1b", 0.5, 0.5, 0.8194]], "relaxed_in": "r²SCAN", "starting_structure": "a calculated one from the Open Quantum Materials Database"}, "values": {"host_band_gap_eV": 2.3, "stable_charges": [1, -1], "transition_levels": [{"charges": "+1/-1", "above_valence_band_eV": 0.74, "below_conduction_band_eV": 1.56}], "formation_energy_with_fermi_level_at_valence_band_top_eV": {"+1": 1.24, "0": 2.08, "-1": 2.72}, "formation_energy_with_fermi_level_in_mid_gap_eV": 1.57, "growth_for_these_energies": {"favours_the_defect": "most", "chemical_potentials_from_elements_at_0_K_eV": {"F": -4.24, "Te": -0.22}, "in_equilibrium_with": ["the phases into which the crystal would decompose, in its place", "elemental Cu", "solid Cu₇Te₄ from OQMD", "solid La₂O₂S from the Materials Project", "solid LaOF from the Materials Project", "solid LaCuOS from the Materials Project"]}, "capture_of_a_carrier": {"charge_before": 1, "captures": "electron", "zero_phonon_line_eV": 1.46, "relaxation_energy_eV": 1.0, "mean_phonon_energy_meV": 10, "huang_rhys_factor": 100.7, "classical_barrier_to_nonradiative_capture_eV": 0.05, "emission_peak_if_radiative_eV": null, "emission_width_at_300_K_eV": null}}, "ground_state": {"method": "r²SCAN", "program": "our DFT code", "energy_above_hull_meV_per_atom": 25, "magnetic_order": "none"}, "notes_on_the_results": {"notes": ["Aligned by the mean electrostatic potential, HSE06's valence-band top lies 0.49 eV below r²SCAN's, and its conduction-band bottom 0.20 eV above r²SCAN's, whose gap is 1.62 eV with the supercell's settings. These values leave out spin–orbit coupling, which narrows the ground state's gap by 0.13 eV. Unless it is said below, a deep level stays put while those edges move, so its depth changes by that edge's shift.", "The level (+1/−1) takes more than one electron at once (negative U), and there the charge 0 lies 0.11 eV higher.", "At a charge of +1, it has 4 La at 2.56 to 3.50 Å and 3 O at 2.75 to 3.07 Å, where Te had 4 Cu at 2.67 Å and 4 La at 3.47 Å (of which 4 Cu are now 3.34 to 4.08 Å away), and lies 1.1 Å off the site. At a charge of −1, it has 4 O at 2.67 to 2.86 Å and 5 La at 2.68 to 3.01 Å, where Te had 4 Cu at 2.67 Å and 4 La at 3.47 Å (of which 4 Cu are now 3.37 to 3.88 Å away), and lies 1.5 Å off the site, and 2 Cu atoms have moved 0.7 to 0.8 Å towards the defect's site.", "These energies put the crystal 25 meV per atom above its competing phases of other formulas, which is within the functional's error, so it is taken as level with them, which narrows the chemical potentials' range or fixes them.", "At a charge of +1 the defect can capture an electron from the conduction-band bottom, which frees 1.46 eV. The atoms then move, by 10.7 amu^½ Å in mass-weighted distance, and give 1.00 eV to phonons, so the emission peaks at 0.46 eV. Of that relaxation, 0.14 eV is the correction for the cell's size, mostly for the ions' polarisation beyond it. The motion and its forces are only those within the cell. By the forces that set off that motion, the phonons' mean energy is 10 meV, and so the Huang–Rhys factor is 101. That makes the band 0.23 eV wide at half its height in the cold, and 0.54 eV at 300 K. The two states' parabolas cross 0.05 eV up, which is the classical barrier to capture without light. Any error in HSE06's gap passes into these energies. This capture is at the level (+1/0), 0.85 eV above the valence-band top and 1.46 eV below the conduction-band bottom. That isn't among the levels above, since the state at a charge of 0 misses being stable by 0.11 eV where it comes nearest. In that state, with one unpaired electron and 64% of the atoms' spin on four Cu and four S, it has 4 La at 2.61 to 3.16 Å and 4 O at 2.69 to 3.06 Å, where Te had 4 Cu at 2.67 Å and 4 La at 3.47 Å (of which 4 Cu are now 3.43 to 3.73 Å away), and lies 1.4 Å off the site. Stiff modes rule the phonons' mean energy, so the Huang–Rhys factor is a lower bound. By these energies so much of what the capture frees goes to phonons that it would hardly give light, so its peak and width are only for information. In our tests in GaN, this method's emission peaks were 0.15 to 0.9 eV too low.", "Much of the conduction-band bottom lies on La, whose 4f levels r²SCAN misplaces, so the defect's levels are less sure than usual."], "on_the_method": {"known_error": "Twenty donors' levels were 0.15 eV from measured ones on average, but the seven deeper than 0.1 eV were 0.4 off and the worst 1.4; formation energies were 0.5 eV off for Schottky and Frenkel pairs, nearly all in halides, and a like calculation of neutral oxygen vacancies was 0.8 eV off."}}, "run_times": {"this_property": ["Our DFT code, r²SCAN single point (8 atoms, 64 k-points): 10 s on 4 vCPUs (AMD EPYC).", "Our DFT code, HSE06 single point with band energies (8 atoms, 64 k-points, bands at 1 k-point): 45 s on 16 vCPUs (AMD EPYC).", "Our DFT code, r²SCAN single point with band energies (8 atoms, 128 k-points, bands at 4 k-points): 12 s on 4 vCPUs (AMD EPYC).", "Our DFT code, r²SCAN DFPT Γ-point phonons, permittivity and Born charges with their ground state (8 atoms, 100 k-points, 324-point k-mesh for the density and further k-points of its own for the field's response): 37 s on 16 vCPUs (AMD EPYC).", "pydefect, finite-size charge corrections, 11 runs: 2 to 3 s each on 4 vCPUs, summing to 29 s.", "Its runs, timed or not, include those on the perfect crystal, and any on an element, but not those behind its hull of competing phases."]}}